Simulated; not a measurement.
{"formula": "NaFe3(SO4)2(OH)6", "space_group": "C2", "property": "electronic permittivity and Born charges", "method": {"name": "HSE06 perturbation theory, with the ions held, on the structure from r²SCAN+U (U = 2.5 eV on Fe), in its magnetic order", "program": "dft", "known_error": "In our tests of HSE06 on 15 magnetic insulators, beside four in which it gave no value or didn't finish, the electronic permittivity was typically 6% from the measured one, and no crystal's mean error was much over 10%, except in two compounds of Eu, whose values were 20 and 51% too high, but no tested crystal was molecular or hydrogen-bonded."}, "notes": ["The indices and the reflectance, at normal incidence, hold well below the gap and above the vibrations, and the polarisability is by Clausius and Mossotti's relation. A single permittivity is a mean over directions, and the single index and the reflectance follow from the mean electronic permittivity. The principal indices are listed lowest first, and the birefringence is their spread.", "Tensors have x along a and y in the plane of a and b, and a Born tensor is that of the atom at its site's listed position, with a row for each direction of the field. An element's sites are numbered in the structure's order.", "The structure's stability wasn't tested in HSE06.", "The remaining notes are on the crystal's structure and ground state.", "In our tests on oxides, the gap in r²SCAN with a U missed measured ones by 0.5 eV on average, and was about as often too wide as too narrow.", "r²SCAN+U can choose the wrong magnetic order, or give one to a crystal that really has none."], "caution": "The crystal's structure or ground state is in some doubt; see the notes after the results.", "values": {"electronic_permittivity": 3.11, "refractive_index": 1.76, "principal_refractive_indices": [1.696, 1.792, 1.803], "birefringence": 0.107, "reflectance_below_the_gap": 0.076, "electronic_polarisability_Å3_per_formula_unit": 25.3, "electronic_permittivity_tensor": [[2.92, 0, 0.11], [0, 3.25, 0], [0.11, 0, 3.17]], "born_charges_e": [{"site": "Na", "mean": 1.22, "tensor": [[1.31, 0, -0.06], [0, 1.16, 0], [-0.06, 0, 1.19]]}, {"site": "Fe1", "mean": 3.75, "tensor": [[3.36, 0, 0.5], [0, 3.72, 0], [0.69, 0, 4.16]]}, {"site": "Fe2", "mean": 3.75, "tensor": [[3.11, -0.05, 0.26], [0.1, 4.27, -0.4], [0.17, -0.3, 3.86]]}, {"site": "H1", "mean": 0.58, "tensor": [[0.7, 0.46, 0.14], [0.27, 0.7, 0.13], [0.02, 0.06, 0.34]]}, {"site": "H2", "mean": 0.57, "tensor": [[0.68, -0.45, 0.13], [-0.27, 0.68, -0.14], [0.02, -0.07, 0.33]]}, {"site": "H3", "mean": 0.58, "tensor": [[0.39, 0, -0.29], [0, 0.32, 0.01], [-0.07, 0, 1.04]]}, {"site": "S", "mean": 3.95, "tensor": [[4.09, 0, -0.08], [-0.02, 3.86, -0.04], [-0.09, -0.05, 3.89]]}, {"site": "O1", "mean": -1.75, "tensor": [[-1.39, 0.03, -0.56], [-0.05, -1.71, -0.69], [-0.53, -0.69, -2.16]]}, {"site": "O2", "mean": -1.72, "tensor": [[-1.37, -0.05, -0.55], [0.01, -1.66, 0.62], [-0.5, 0.67, -2.12]]}, {"site": "O3", "mean": -1.72, "tensor": [[-2.46, 0.01, 0.46], [0.01, -1.26, 0], [0.46, 0, -1.45]]}, {"site": "O4", "mean": -1.65, "tensor": [[-1.4, 0.33, 0.39], [0.47, -1.97, -0.83], [0.47, -0.77, -1.57]]}, {"site": "O5", "mean": -1.66, "tensor": [[-1.4, -0.35, 0.4], [-0.5, -1.98, 0.86], [0.51, 0.82, -1.61]]}, {"site": "O6", "mean": -1.66, "tensor": [[-2.34, 0, -0.7], [-0.03, -0.91, -0.02], [-0.87, -0.01, -1.72]]}, {"site": "O7", "mean": -1.75, "tensor": [[-0.96, 0.02, 0.19], [0.01, -2.78, -0.01], [0.1, 0.05, -1.51]]}]}, "measured": ["Measured on NaFe3(SO4)2(OH)6 (natrojarosite, R-3m): refractive index 1.75 (at 589 nm, along c).", "Measured on NaFe3(SO4)2(OH)6 (natrojarosite, R-3m): refractive index 1.832 (at 589 nm, in the basal plane)."], "structure": {"cell": {"a": 11.782, "b": 7.344, "c": 6.936, "beta": 121.2}, "sites": [["Na", "2a", 0, 0, 0], ["Fe", "2b", 0, 0.9816, 0.5], ["Fe", "4c", 0.249, 0.7327, 0.9998], ["H", "4c", 0.012, 0.6884, 0.6936], ["H", "4c", 0.0125, 0.2785, 0.692], ["H", "4c", 0.193, 0.4828, 0.7183], ["S", "4c", 0.1869, 0.4824, 0.3141], ["O", "4c", 0.069, 0.1708, 0.7434], ["O", "4c", 0.07, 0.7948, 0.7421], ["O", "4c", 0.098, 0.4832, 0.4037], ["O", "4c", 0.1613, 0.317, 0.1744], ["O", "4c", 0.1615, 0.6475, 0.1742], ["O", "4c", 0.1734, 0.9822, 0.4955], ["O", "4c", 0.2426, 0.483, 0.8827]], "relaxed_in": "r²SCAN+U (U = 2.5 eV on Fe)", "starting_structure": "a measured one from the Crystallography Open Database"}, "ground_state": {"method": "r²SCAN+U", "program": "dft", "energy_above_hull_meV_per_atom": 0, "magnetic_order": "antiferromagnetic"}, "notes_on_the_results": {"notes": ["The remaining notes are on the crystal's structure and ground state.", "The crystal's relaxation began in space group R-3m with 26 atoms in the primitive cell, and didn't keep that symmetry.", "In rougher runs, whose k-points may differ, another magnetic order lies only 0.6 meV per Fe above the one that is given, and has a gap in r²SCAN+U that is about 0.3 eV narrower.", "A non-collinear magnetic order, of which none was calculated, is likely to be lower."]}, "run_times": {"this_property": ["HSE06 single point (52 atoms, 12 k-points, spin-polarised): 80 s on 16 vCPUs (Intel Xeon).", "HSE06 DFPT permittivity and Born charges with their ground state (52 atoms, 12 k-points, further k-points of its own for the field's response, spin-polarised): 7.2 min on 32 vCPUs (AMD EPYC).", "Together these used 4.2 vCPU-hours."]}}